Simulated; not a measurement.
{"formula": "NaFeO2", "space_group": "P4_12_12", "property": "band gap and magnetic moments under pressure", "method": {"name": "r²SCAN+U (U = 2.5 eV on Fe), from cells of slightly less and more volume with the shape and atoms relaxed, at 0 K", "program": "dft", "known_error": "In our tests of r²SCAN on nine mostly stiff crystals without moments, the gap's dE/d ln V was on average 1.0 eV from the measured one and its dE/dP 7 meV per GPa, though a soft crystal's error per GPa can be many times that, and those tests say nothing of a magnet's slopes."}, "notes": ["The remaining notes are on the crystal's structure and ground state.", "A real form can lie above another if it is made at high pressure or temperature. DFT can also misrank two forms, as r²SCAN puts rutile above anatase, and hcp Co above bcc.", "In our tests on oxides, the gap in r²SCAN with a U missed measured ones by 0.5 eV on average, and was about as often too wide as too narrow.", "r²SCAN+U can choose the wrong magnetic order, or give one to a crystal that really has none."], "caution": "Some of these results are doubtful; see the notes after them.", "structure": {"cell": {"a": 5.562, "c": 7.185}, "sites": [["Na", "4a", 0.198, 0.198, 0], ["Fe", "4a", 0.8141, 0.8141, 0], ["O", "8b", 0.1464, 0.7783, 0.9636]], "relaxed_in": "r²SCAN+U (U = 2.5 eV on Fe)", "starting_structure": "a calculated one from the Materials Project"}, "values": {"gap_slope_with_pressure_meV_per_GPa": null, "gap_slope_with_log_volume_eV": null, "least_direct_gap_slope_with_log_volume_eV": 0.18, "log_moment_slope_with_log_volume": 0.06, "hydrostatic_bulk_modulus_GPa": 64.6}, "ground_state": {"method": "r²SCAN+U", "program": "dft", "energy_above_hull_meV_per_atom": 10, "band_gap_eV": 3.53, "magnetic_order": "antiferromagnetic"}, "notes_on_the_results": {"notes": ["With 2% less and more volume (steps of 0.02 in ln V), and the shape and atoms relaxed, in the same magnetic order, the pressure changes by +1.28 and −1.30 GPa, which is a bulk modulus of 64.6 GPa. Each 1% of volume changes a by 0.60% and c by −0.19%.", "The r²SCAN+U gap changes by +15 meV when squeezed and by −29 meV when stretched. Those make no single slope, as the bottom of the conduction bands moves to another k-point when squeezed. The squeezed side alone gives a dE/d ln V of −0.76 eV and the stretched side −1.47, and neither counts as a result.", "The least direct gap changes by −7 meV when squeezed and by 0 meV when stretched, so its dE/d ln V is 0.18 eV and its dE/dP is −2.7 meV per GPa. The two sides differ, so that slope is rough.", "The integral of the spin density's size, which is 1.07 μB per atom, changes by −0.12% when squeezed and by +0.12% when stretched, so d ln m/d ln V is 0.06.", "A slope of under 1 eV in the volume is within the method's error, so even its sign is unsure.", "The remaining notes are on the crystal's structure and ground state.", "The crystal lies 10 meV per atom above another structure of this formula, one from the Materials Project in space group R-3m."]}, "run_times": {"this_property": ["r²SCAN+U relaxation in a fixed cell, 7 runs (16 atoms, 192 k-points, spin-polarised): from 19 s (1 step) to 59 s (4 steps) on 16 vCPUs (AMD EPYC), summing to 4.1 min.", "r²SCAN+U single point with band energies, 3 runs (16 atoms, 192 k-points, spin-polarised): from 23 s (bands at 41 k-points) to 38 s (bands at 55 k-points) on 16 vCPUs (AMD EPYC), summing to 86 s.", "Together these used 88 vCPU-minutes."]}}